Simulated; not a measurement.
{"formula": "Ni9Ga2Te", "space_group": "P4/mmm", "property": "plasma frequency and Fermi velocity", "method": {"name": "r²SCAN", "program": "The DFT code and BoltzTraP2 26.3.1", "known_error": "In our tests on 28 metals, its plasma frequencies missed the measured ones by 13% in the median and were mostly too high, most of all in the magnets Fe and FeSn, at 1.7 and 2.6 times the measured."}, "notes": ["BoltzTraP2 interpolated the bands from 355 irreducible k-points. The sums over the Fermi surface are at 300 K, without spin–orbit coupling. The plasma frequency is Drude's, unscreened. All electrons are taken to have one mean free path λ, which isn't calculated. Correlations that make electrons heavier are left out.", "These are the figures of the magnetic order that is given, and can change much with that order."], "caution": "The crystal's structure or ground state is in some doubt; see the notes after the results.", "values": {"plasma_frequency_eV": 2.59, "rms_fermi_velocity_1e5_m_per_s": 2.19, "resistivity_times_mean_free_path_1e-16_ohm_m2": 20.0, "lowest_plasma_frequency_eV": 1.48, "highest_plasma_frequency_eV": 3.0, "resistivity_times_mean_free_path_along_best_axis_1e-16_ohm_m2": 15.2, "resistivity_times_mean_free_path_along_worst_axis_1e-16_ohm_m2": 55.6, "spin_polarisation_of_current_percent": 59}, "structure": {"cell": {"a": 3.606, "c": 10.735}, "sites": [["Ni", "1a", 0, 0, 0], ["Ni", "2e", 0, 0.5, 0.5], ["Ni", "2g", 0, 0, 0.3382], ["Ni", "4i", 0, 0.5, 0.1777], ["Ga", "2h", 0.5, 0.5, 0.3413], ["Te", "1c", 0.5, 0.5, 0]], "relaxed_in": "r²SCAN", "starting_structure": "a calculated one from the Alexandria database"}, "ground_state": {"method": "r²SCAN", "program": "dft", "energy_above_hull_meV_per_atom": 73, "magnetic_order": "ferromagnetic", "kind_of_order_is_decided_in_this_method": false}, "notes_on_the_results": {"notes": ["The plasma frequency is 3.00 eV in the ab plane and 1.48 along c, with a root mean square of 2.59.", "The resistivity times λ is 15.2 × 10⁻¹⁶ Ω m² in the ab plane and 55.6 along c, with a harmonic mean of 20.0.", "The mean plasma frequency is 2.32 eV for the majority spin and 1.17 eV for the minority spin, which add in squares. In these sums the two spins have 0.18 and 0.44 states per eV and atom, with root-mean-square velocities of 3.61 and 1.17 × 10⁵ m/s. With one relaxation time, the current's spin polarisation is 59%, in favour of the majority spin.", "The remaining notes are on the crystal's structure and ground state.", "The magnetic order is undecided, since the lowest states are too close to rank with confidence. DFT often gives a metal weak moments that the real one lacks, so this one's may not be real."]}, "run_times": {"this_property": ["r²SCAN single point with band energies, 5 runs (12 atoms, 784 k-points, spin-polarised): from 21 s (bands at 60 k-points) to 44 s (bands at 320 k-points) on 16 vCPUs (AMD EPYC), summing to 2.8 min.", "BoltzTraP2, band interpolation and Boltzmann transport, 3 runs (12 atoms, 17 bands): from 6 s (60 irreducible k-points) to 7 s (355 irreducible k-points) on 4 vCPUs (Intel Xeon), summing to 19 s.", "Together these used 46 vCPU-minutes."]}}